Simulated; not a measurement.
{"formula": "Ac6CdSi2S14", "space_group": "P3", "property": "electric field gradients and quadrupole couplings", "method": {"name": "r²SCAN+rVV10", "program": "dft", "known_error": "In our tests on 74 crystals, 83 quadrupole couplings of various elements lay typically 10% from the measured ones, and within 25% four times in five, though small ones can be far off."}, "notes": ["The gradients are for atoms at rest. Vzz is the tensor's principal value of largest size. A coupling is the size of eQVzz/h, for the isotope's tabulated quadrupole moment Q (Stone, IAEA, INDC(NDS)-0833, 2021). A site's number counts its element's sites in the structure's order.", "We haven't compared a gradient at Ac1 and Ac2 with measurement, so the known error doesn't cover it.", "The values leave out spin–orbit coupling.", "The remaining notes are on the crystal's structure and ground state.", "The gap in r²SCAN+rVV10 is typically 20 to 30% too narrow, by our tests."], "caution": "Some of these results are doubtful; see the notes after them.", "structure": {"cell": {"a": 10.702, "c": 5.86}, "sites": [["Cd", "1a", 0, 0, 0.0091], ["Ac", "3d", 0.1187, 0.358, 0.2588], ["Ac", "3d", 0.3585, 0.2383, 0.7504], ["Si", "1b", "1/3", "2/3", 0.6764], ["Si", "1c", "2/3", "1/3", 0.1669], ["S", "1b", "1/3", "2/3", 0.0349], ["S", "1c", "2/3", "1/3", 0.5262], ["S", "3d", 0.0818, 0.2483, 0.7708], ["S", "3d", 0.1228, 0.5958, 0.5405], ["S", "3d", 0.2478, 0.1682, 0.254], ["S", "3d", 0.5274, 0.1222, 0.0335]], "relaxed_in": "r²SCAN+rVV10", "starting_structure": "a guess, made by putting other elements into another crystal's structure, and relaxing or resizing it with learned potentials"}, "values": {"sites": {"Cd": {"Vzz_1e21_V_per_m2": 1.21, "asymmetry": 0.0}, "Ac1": {"Vzz_1e21_V_per_m2": 18.4, "asymmetry": 0.93}, "Ac2": {"Vzz_1e21_V_per_m2": 17.3, "asymmetry": 0.86}, "Si1": {"Vzz_1e21_V_per_m2": -1.05, "asymmetry": 0.0}, "Si2": {"Vzz_1e21_V_per_m2": -0.73, "asymmetry": 0.0}, "S1": {"Vzz_1e21_V_per_m2": 9.68, "asymmetry": 0.0, "Vzz_axis": "along c (towards a neighbouring Si)", "isotope": "33S", "quadrupole_coupling_size_MHz": 16.2, "highest_NQR_line_MHz": 8.12}, "S2": {"Vzz_1e21_V_per_m2": 9.36, "asymmetry": 0.0, "Vzz_axis": "along c (towards a neighbouring Si)", "isotope": "33S", "quadrupole_coupling_size_MHz": 15.7, "highest_NQR_line_MHz": 7.86}, "S3": {"Vzz_1e21_V_per_m2": 3.86, "asymmetry": 0.32, "Vzz_axis": "towards a neighbouring Cd", "isotope": "33S", "quadrupole_coupling_size_MHz": 6.48, "highest_NQR_line_MHz": 3.3}, "S4": {"Vzz_1e21_V_per_m2": 10.6, "asymmetry": 0.06, "Vzz_axis": "towards a neighbouring Si", "isotope": "33S", "quadrupole_coupling_size_MHz": 17.8, "highest_NQR_line_MHz": 8.91}, "S5": {"Vzz_1e21_V_per_m2": 3.73, "asymmetry": 0.54, "Vzz_axis": "towards a neighbouring Cd", "isotope": "33S", "quadrupole_coupling_size_MHz": 6.26, "highest_NQR_line_MHz": 3.28}, "S6": {"Vzz_1e21_V_per_m2": 10.6, "asymmetry": 0.02, "Vzz_axis": "towards a neighbouring Si", "isotope": "33S", "quadrupole_coupling_size_MHz": 17.8, "highest_NQR_line_MHz": 8.89}}}, "ground_state": {"method": "r²SCAN+rVV10", "program": "dft", "energy_above_hull_meV_per_atom": 0, "magnetic_order": "none"}, "notes_on_the_results": {"notes": ["By Löwdin's projections, S1's p orbital along the axis of Vzz holds 1.35 electrons, and the two across it 1.67 each on average; S4's p orbital along the axis of Vzz holds 1.35 electrons, and the two across it 1.64 each on average; S6's p orbital along the axis of Vzz holds 1.35 electrons, and the two across it 1.64 each on average. These counts move charge from anions to cations, so they compare only between sites with like neighbours, and to about 0.03 electron. In our tests such counts followed large changes of a gradient, but not always those of about 10%.", "Where the asymmetry is near 1, Vzz's sign and axis say little."]}, "run_times": {"this_property": ["r²SCAN+rVV10 single point with electric field gradients (23 atoms, 60 k-points): 45 s on 16 vCPUs (Intel Xeon).", "r²SCAN+rVV10 single point (23 atoms, 60 k-points): 58 s on 16 vCPUs (Intel Xeon).", "Together these used 27 vCPU-minutes."]}}